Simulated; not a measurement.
{"formula": "Ca4BiSbS", "space_group": "I4mm", "property": "orbital make-up of the electronic states", "method": {"name": "r²SCAN+rVV10, with Löwdin's projections of the states", "program": "our DFT code", "known_error": "In our tests on 61 crystals, our DFT code and VASP agreed within 0.05 eV on a centre and 1 point on a share nine times in ten, but another choice of orbitals often changes a share by 10 to 60% of itself, and typically moves a centre by 0.1 eV, or by 0.3 for an early metal's d and 0.7 for a metal's p."}, "notes": ["Our DFT code projects the states on free atoms' orbitals, made orthogonal by Löwdin's method, and our own script averages over energy, so counts and shares are approximate.", "A shell's centre is the mean energy of the middle 80% of its filled states, over all its element's atoms, and its marks are the means around their 10% and 90% points. Its count includes its share of the bonds, so a formally empty shell has one too.", "Energies are from the valence-band top, and states are counted down to −17 eV. A shell may have gaps between its marks, so its centre is a mean and needn't be a level. Weight in a distant band can pull a mark far out, and the centre too.", "The shares of the highest filled and the lowest empty state are means over any states that are degenerate with them. Those within 0.3 eV can differ, since a flatter band nearby can outweigh that state.", "The rest of the states lies in shells that aren't named, such as most elements' outer s, or in no orbital, as between the atoms. Most metals' empty p shells aren't projected on, so their neighbours' counts and shares take in part of that weight.", "The empty d shell of Ca is projected on for the shares, and not for the counts.", "The d shell of Ca is wide enough to take in part of the neighbours' states, so its weight in the filled states can be too high.", "These states are calculated without spin–orbit coupling, which would split Bi 6p and Sb 5p.", "The remaining notes are on the crystal's structure and ground state.", "Without spin–orbit coupling, the gap in r²SCAN+rVV10 of a compound of Pb, Bi or Po can be far wider than the real one, as it is in PbTe and Bi₂Te₃.", "With spin–orbit coupling a gap in r²SCAN+rVV10 is usually too narrow, so it needn't be nearer the real one than the gap without."], "structure": {"cell": {"a": 5.139, "c": 16.438}, "sites": [["Ca", "2a", 0, 0, 0], ["Ca", "2a", 0, 0, 0.3494], ["Ca", "4b", 0, 0.5, 0.1721], ["Bi", "2a", 0, 0, 0.8096], ["Sb", "2a", 0, 0, 0.539], ["S", "2a", 0, 0, 0.1741]], "relaxed_in": "r²SCAN+rVV10", "starting_structure": "a calculated one from the Open Quantum Materials Database"}, "values": {"filled_shells": {"Bi 6s": {"electrons_per_atom": 1.8, "centre_eV": -9.97, "lower_mark_eV": -10.0, "upper_mark_eV": -9.7}, "Bi 6p": {"electrons_per_atom": 4.9, "centre_eV": -1.36, "lower_mark_eV": -2.3, "upper_mark_eV": -0.7}, "Sb 5s": {"electrons_per_atom": 1.8, "centre_eV": -8.42, "lower_mark_eV": -8.5, "upper_mark_eV": -7.9}, "Sb 5p": {"electrons_per_atom": 4.9, "centre_eV": -1.51, "lower_mark_eV": -2.3, "upper_mark_eV": -0.7}, "S 3p": {"electrons_per_atom": 5.4, "centre_eV": -4.31, "lower_mark_eV": -4.8, "upper_mark_eV": -3.1}}, "shares_within_0.3_eV_of_the_valence_band_top_percent": {"Bi 6p": 42, "Sb 5p": 37, "Ca 3d": 12, "S 3p": 5, "the rest": 4}, "shares_within_0.3_eV_of_the_conduction_band_bottom_percent": {"Ca 3d": 85, "Bi 6p": 1, "Sb 5p": 1, "the rest": 12}, "shares_of_the_highest_filled_state_percent": {"Bi 6p": 42, "Sb 5p": 40, "Ca 3d": 9, "S 3p": 6, "the rest": 2}, "shares_of_the_lowest_empty_state_percent": {"Ca 3d": 86, "the rest": 14}}, "ground_state": {"method": "r²SCAN+rVV10", "program": "our DFT code", "energy_above_hull_meV_per_atom": 81, "magnetic_order": "none"}, "run_times": {"this_property": ["Our DFT code, r²SCAN+rVV10 single point with density of states, 2 runs (7 atoms, 5×5×5 k-mesh, 12×12×12 k-mesh for the density of states): 26 to 28 s each on 16 vCPUs (AMD EPYC).", "Of these, the runs added for the analysis of the shells (methods run: r²SCAN+rVV10) used 6.9 vCPU-minutes.", "Of these, the runs added for the analysis of the band edges (methods run: r²SCAN+rVV10) used 7.5 vCPU-minutes.", "A calculation may also rest on runs that weren't added for it."]}}